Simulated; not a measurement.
{"formula": "ZrPd5", "space_group": "Cmmm", "property": "surface energy and work function", "of": {"face": "(1 1 0)", "terminations": ["Pd, with Pd at 0.62 Å, Pd at 1.26 Å and Zr at 1.89 Å beneath it as cut", "Pd, with Pd at 0.64 Å and Zr at 1.27 Å beneath it as cut"]}, "method": {"name": "r²SCAN on a slab", "program": "dft", "known_error": "In our r²SCAN tests, work functions were 0.2 eV too low on average and up to 0.7 (37 faces of 16 crystals), and five elements' mean surface energies within 21% of measurement; compounds' are untested."}, "notes": ["The surface stress is rough: in our test on one face of a metal, it went from 0.8 to 1.9 N/m with the mesh and the thickness.", "The cut breaks 40.2 Pd–Pd (2.78 to 2.84 Å) and 16.1 Zr–Pd (2.78 to 2.83 Å) bonds per nm², for the two new faces together.", "The slab's two sides differ, so its energy and stress are their means, and any pair of numbers is in the order of the terminations.", "The slab is bare and stoichiometric. A learned potential (PET-OMat) chose its cut and starting positions, from which r²SCAN relaxed it, with its middle held. A reconstruction may have been missed, and no other thickness was tried."], "structure": {"cell": {"a": 4.002, "b": 11.763, "c": 4.001}, "sites": [["Zr", "2a", 0, 0, 0], ["Pd", "2c", 0.5, 0, 0.5], ["Pd", "4i", 0, 0.3359, 0], ["Pd", "4j", 0, 0.1671, 0.5]], "relaxed_in": "r²SCAN", "starting_structure": "a calculated one from the Open Quantum Materials Database", "slab": {"atoms": 24, "thickness_A": 15.2, "surface_cell": {"a": 4.0, "b": 6.21, "gamma": 90.0}}}, "values": {"mean_surface_energy_J_per_m2": 1.96, "work_function_eV": [4.64, 4.54], "mean_tensile_surface_stress_averaged_over_directions_N_per_m": 1.7, "outer_atoms_move_out_from_slab_middle_A": [{"Pd": -0.14}, {"Pd": -0.13}]}, "ground_state": {"method": "r²SCAN", "program": "dft", "energy_above_hull_meV_per_atom": 0, "magnetic_order": "none"}, "notes_on_the_results": {"notes": ["Another cut of this face gives 1.95 J/m²."]}, "run_times": {"this_property": ["The learned potential PET-OMat, first guess at the structure, which DFT may not use (6 atoms): 9 s on 4 vCPUs (Intel Xeon).", "The learned potential PET-OMat, screening and relaxations of candidate slabs, 3 runs (at most 112 atoms): from 27 s to 86 s (both of those: 1 face) on 16 vCPUs, summing to 3.3 min.", "r²SCAN relaxation in a fixed cell, 4 runs (cell with vacuum): from 16 s (18 atoms, 81 k-points, 6 steps) to 2.1 min (48 atoms, 27 k-points, 4 steps) on 16 vCPUs, summing to 4.4 min.", "r²SCAN single point, 8 runs: from 9 s (6 atoms, 3,332 k-points) to 1.8 min (48 atoms, 70 k-points, cell with vacuum) on 16 vCPUs, summing to 5.4 min.", "Together these used 3.5 vCPU-hours.", "These runs were for 4 cuts of its faces together."]}}